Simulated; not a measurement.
{"material": "RhGe on InAlP₂(001)", "family": "semiconductors under one contact", "design": {"semiconductor": "InAlP2", "face": "(001)", "contact": "RhGe"}, "name": "RhGe on InAlP₂(001)", "semiconductor": "InAlP2", "semiconductor_face": "(001)", "contact": "RhGe", "contact_structure": "MnP type", "contact_space_group": "Pnma", "spin": "none, so any magnetic order is left out", "terminating_element": null, "segregated_element": null, "method": "Periodic cells of alternating semiconductor and contact, each with two interfaces and its own orientation of the contact, which takes the strain. The learned potential PET-MAD chose each cell's endings and arrangement. Our DFT code then relaxed all but the semiconductor's middle in r²SCAN (PAW, 480 eV). A barrier joins r²SCAN's Fermi level to the bulk's HSE06 band edges through the electrostatic potential in that middle, with spin–orbit coupling in the valence edge. It and the interface energy are means of the cell's two interfaces. The interface energy is against the bulk semiconductor and the strained contact, whose strain energy is the learned potential's, at the chemical potentials given, which are in the middle of any range that is left free, and against the pure element for any added atoms. That with no reservoir has each cell at the potentials that favour it least, of those that the two crystals allow with the difference between the two mixed elements held as given. A relaxation has settled once its forces are under 0.12 eV/Å and the next step promises under 0.03 eV, or once they are under 0.35 eV/Å and two steps have gained under 0.03 eV.", "check_against_measurements": {"summary": "The calculated electron barriers were compared with 84 published values, for cleanly laid metals and a few silicides on 16 semiconductors, and their difference between two semiconductors under one contact was 0.42 eV off (root mean square), or 0.38 eV without two partly finished cases. Diamond, SiC, GaN and ZnO were then set aside, as their barriers had been 0.6 to 1.2 eV off in separate checks of changing the contact, and on the other eleven it was 0.30 eV off, against 0.58 eV for predicting none, with barriers that were 0.16 eV too low on average, and nearly 0.4 eV on ZnS, ZnTe and CdTe. The difference between two contacts on one III–V crystal was worse than predicting none, and so was that between two nitrides or other such compounds on Si or Ge. On Ge, counting a later comparison, six of the seven contacts that were calculated under 0.35 eV measure 0.49 to 0.60. The ordered alloys, InAs, GaSb, AlSb, AlP, BP, BAs, BeTe, CdSe, the polar faces of CdS, compound contacts on any of these but Si and Ge, hole barriers, interface energies and the effect of changing the face are unchecked.", "properties": {"electron barrier": {"bar": "missed, with an error in a change of 0.42 eV, against a bar of 0.40 and 1.50 for predicting no change, once two partly finished cases are counted", "least_change_taken_as_resolved": "0.45 eV"}}, "failed": {"a barrier's change between two contacts on one III–V crystal": "an error in a change of 0.22 eV, against a bar of 0.40 and 0.17 for predicting no change", "a barrier's change between two nitrides or other such compounds on Si or Ge": "an error in a change of 0.36 eV, against a bar of 0.40 and 0.26 for predicting no change"}}, "notes": ["every interface is clean and at 0 K; the search lets the outer 3 to 4 Å of each crystal mix, which for a reactive metal can take up most or all of the contact, as that may be only 11 Å thick", "the search is short and can miss the lowest arrangement, and the barriers have no image lowering or band bending", "the k-mesh is shifted to leave out the zone's centre, so states at a band's very edge aren't sampled; a negative barrier means that the Fermi level lies in the band, and its size is rough", "VASP supplied the band edges' small steps from the k-mesh to the true extrema, and the spin–orbit shift", "the two mixed elements' chemical potentials differ as the energies of formation of InP and AlP do, or as nearly as the contact allows", "InAlP₂ is an ordered crystal, which stands for the alloy with equal parts"], "caution": "Some of these results are doubtful; see the notes after them.", "electron_barrier_eV": 1.18, "hole_barrier_eV": 1.05, "hse06_band_gap_eV": 2.23, "interface_energy_J_per_m2": 0.8, "interface_energy_with_no_reservoir_J_per_m2": 1.49, "values_are": "means over the cells", "cells_without_a_result": 0, "barrier_standard_error_eV": 0.07, "barrier_standard_error_is": "from the 0.14 eV by which such a contact's cells usually scatter", "chemical_potentials_against_the_elements_eV": {"In": -0.36, "Al": -1.1, "P": -0.36, "Rh": -0.56, "Ge": -0.56}, "cells": [{"contact_face": "(001)", "contact_strains_percent": [2.5, 0.3], "area_angstrom2": 96.6, "formula": "Al24Ge40In24P56Rh50", "electron_barrier_eV": 1.2, "hole_barrier_eV": 1.04, "interface_energy_J_per_m2": 0.75, "rough_electron_barriers_at_the_semiconductors_upper_and_lower_faces_from_the_field_in_its_middle_eV": [1.13, 1.27], "k_mesh": [6, 2, 1], "largest_force_eV_per_angstrom": 0.085, "relaxation_settled": true, "thickest_mixed_layer_angstrom": 0.0, "contact_atoms": 90, "contact_atoms_over_3.6_angstrom_from_the_semiconductors": 51, "structure_from_the_learned_potential": {"lattice_angstrom": [[4.012, 4.012, 0.0], [-12.035, 12.035, 0.0], [3.526, -2.417, 38.089]], "species": ["Rh", "Rh", "Rh", "Rh", "Rh", "Ge", "Ge", "Ge", "Ge", "Ge", "Ge", "Ge", "Ge", "Ge", "Ge", "Rh", "Rh", "Rh", "Rh", "Rh", "Rh", "Rh", "Rh", "Rh", "Rh", "P", "P", "P", "P", "P", "P", "P", "P", "In", "In", "In", "In", "In", "In", "P", "P", "P", "P", "P", "P", "Al", "Al", "Al", "Al", "Al", "Al", "P", "P", "P", "P", "P", "P", "In", "In", "In", "In", "In", "In", "P", "P", "P", "P", "P", "P", "Al", "Al", "Al", "Al", "Al", "Al", "P", "P", "P", "P", "P", "P", "In", "In", "In", "In", "In", "In", "P", "P", "P", "P", "P", "P", "Al", "Al", "Al", "Al", "Al", "Al", "P", "P", "P", "P", "P", "P", "In", "In", "In", "In", "In", "In", "P", "P", "P", "P", "P", "P", "Al", "Al", "Al", "Al", "P", "P", "P", "Al", "Al", "P", "P", "P", "Rh", "Rh", "Rh", "Rh", "Rh", "Rh", "Rh", "Rh", "Rh", "Rh", "Ge", "Ge", "Ge", "Ge", "Ge", "Ge", "Ge", "Ge", "Ge", "Ge", "Rh", "Rh", "Rh", "Rh", "Rh", "Rh", "Rh", "Rh", "Rh", "Rh", "Ge", "Ge", "Ge", "Ge", "Ge", "Ge", "Ge", "Ge", "Ge", "Ge", "Rh", "Rh", "Rh", "Rh", "Rh", "Rh", "Rh", "Rh", "Rh", "Rh", "Ge", "Ge", "Ge", "Ge", "Ge", "Ge", "Ge", "Ge", "Ge", "Ge", "Rh", "Rh", "Rh", "Rh", "Rh"], "cartesian_positions_angstrom": [[-6.551, 9.769, -15.863], [-8.976, 12.228, -15.878], [-1.644, 4.972, -15.875], [0.651, 2.626, -15.816], [-4.183, 7.424, -15.817], [-6.582, 12.203, -15.077], [-8.896, 14.657, -15.083], [-1.698, 7.414, -15.15], [-4.121, 9.811, -15.001], [0.683, 4.999, -14.959], [-2.88, 3.714, -14.291], [-10.08, 10.958, -14.162], [-5.308, 6.093, -14.109], [-7.927, 8.521, -14.014], [-0.606, 1.35, -14.005], [-5.56, 8.729, -13.348], [-7.644, 10.882, -13.33], [-10.275, 13.628, -13.35], [-2.827, 6.27, -13.348], [-0.435, 3.829, -13.092], [-0.652, 8.102, -12.724], [-8.012, 15.226, -12.661], [-6.038, 13.002, -12.631], [-3.225, 10.269, -12.528], [1.339, 5.947, -12.516], [-8.395, 12.767, -12.292], [-5.539, 10.808, -12.088], [-3.734, 7.967, -12.089], [1.753, 3.638, -12.011], [-0.99, 5.85, -12.001], [-2.584, 4.165, -11.587], [-10.328, 12.359, -11.241], [-5.779, 7.68, -11.216], [-5.969, 13.961, -10.145], [-2.018, 9.358, -9.965], [1.952, 6.034, -9.887], [-6.004, 9.855, -9.75], [1.92, 2.371, -9.721], [-1.92, 6.452, -9.621], [-7.947, 14.081, -8.403], [-4.052, 5.992, -8.314], [-8.099, 10.034, -8.353], [-3.94, 9.986, -8.297], [-0.099, 2.062, -8.242], [0.085, 6.022, -8.161], [-8.031, 12.072, -7.068], [-4.016, 12.023, -7.036], [-4.046, 8.004, -6.993], [-7.988, 16.033, -7.023], [-3.974, 4.048, -6.948], [-0.014, 4.025, -6.914], [-6.032, 12.033, -5.732], [-10.008, 12.046, -5.714], [-2.011, 8.017, -5.7], [-6.045, 8.026, -5.694], [2.041, 3.996, -5.7], [-2.0, 4.023, -5.639], [-6.018, 10.03, -4.14], [-6.018, 14.041, -4.14], [-2.006, 6.018, -4.14], [-2.006, 10.03, -4.14], [-10.03, 14.041, -4.14], [2.006, 6.018, -4.14], [-4.012, 10.03, -2.588], [-8.024, 10.03, -2.588], [0.0, 6.018, -2.588], [-4.012, 6.018, -2.588], [-8.024, 14.041, -2.588], [0.0, 2.006, -2.588], [-4.012, 12.035, -1.294], [-8.024, 12.035, -1.294], [0.0, 8.024, -1.294], [-4.012, 8.024, -1.294], [0.0, 0.0, -1.294], [0.0, 4.012, -1.294], [-6.018, 12.035, 0.0], [-10.03, 12.035, 0.0], [-2.006, 8.024, 0.0], [-6.018, 8.024, 0.0], [2.006, 4.012, 0.0], [-2.006, 4.012, 0.0], [-6.018, 10.03, 1.552], [-6.018, 14.041, 1.552], [-2.006, 6.018, 1.552], [-2.006, 10.03, 1.552], [-10.03, 14.041, 1.552], [2.006, 6.018, 1.552], [-4.012, 10.03, 3.104], [-8.024, 10.03, 3.104], [0.0, 6.018, 3.104], [-4.012, 6.018, 3.104], [-8.024, 14.041, 3.104], [0.0, 2.006, 3.104], [-4.012, 12.035, 4.398], [-8.024, 12.035, 4.398], [0.0, 8.024, 4.398], [-4.012, 8.024, 4.398], [0.0, 0.0, 4.398], [0.0, 4.012, 4.398], [-6.027, 11.957, 5.73], [-10.032, 12.101, 5.659], [-2.033, 8.053, 5.716], [-5.99, 7.992, 5.647], [2.015, 4.034, 5.721], [-2.009, 3.992, 5.692], [-10.024, 10.079, 7.12], [-10.004, 14.072, 7.279], [-2.14, 6.007, 7.229], [1.946, 6.035, 7.32], [-5.978, 6.074, 7.29], [-5.937, 9.876, 7.311], [-8.087, 9.807, 8.619], [-0.167, 6.126, 8.764], [0.046, 1.968, 8.792], [-7.946, 13.86, 8.83], [-4.048, 5.854, 8.898], [-3.902, 10.226, 8.923], [-0.169, 4.066, 9.822], [-7.564, 11.702, 9.839], [-4.632, 12.112, 10.262], [-0.752, 7.932, 10.237], [-2.921, 9.124, 10.557], [2.1, 4.469, 10.706], [-8.358, 14.904, 10.742], [0.469, 1.344, 11.149], [-3.88, 6.497, 11.221], [-1.85, 3.711, 11.476], [-6.716, 8.559, 11.586], [-8.863, 11.329, 11.708], [-6.483, 10.949, 12.052], [-1.57, 5.916, 12.119], [-4.489, 8.706, 12.168], [0.561, 3.703, 12.271], [-9.374, 13.531, 12.267], [-6.17, 6.43, 12.492], [-3.845, 4.226, 12.518], [-11.015, 11.273, 12.651], [-1.454, 1.761, 12.69], [-8.67, 9.238, 12.696], [-2.241, 8.047, 13.396], [-7.072, 12.932, 13.504], [-4.571, 10.709, 13.568], [0.238, 5.808, 13.656], [2.53, 3.402, 13.772], [-2.611, 5.369, 14.368], [-5.044, 7.727, 14.422], [-7.34, 10.232, 14.503], [-0.22, 3.002, 14.6], [-9.918, 12.598, 14.567], [-5.006, 5.328, 15.18], [-0.241, 0.624, 15.378], [-7.407, 7.815, 15.308], [-9.824, 10.19, 15.286], [-2.621, 3.031, 15.336], [-3.003, 7.367, 15.766], [-5.344, 9.75, 15.882], [-7.836, 12.236, 15.819], [1.808, 2.584, 16.023], [-0.675, 5.075, 15.914], [-2.942, 9.794, 16.693], [-5.396, 12.215, 16.729], [-7.774, 14.633, 16.742], [1.763, 5.039, 16.792], [-0.618, 7.46, 16.758], [-4.24, 6.167, 17.527], [-6.617, 8.578, 17.674], [-9.031, 10.962, 17.572], [0.57, 1.344, 17.748], [-1.87, 3.8, 17.683], [-4.165, 8.545, 18.443], [-6.655, 11.032, 18.463], [-8.97, 13.34, 18.462], [0.539, 3.824, 18.523], [-1.88, 6.235, 18.468], [-6.167, 6.534, 19.038], [-8.656, 9.021, 19.066], [-10.979, 11.33, 19.055], [-1.451, 1.807, 19.1], [-3.897, 4.239, 19.071], [-2.254, 8.177, 19.973], [-4.624, 10.567, 19.834], [-7.026, 12.976, 19.971], [2.595, 3.337, 19.829], [0.116, 5.815, 19.912], [-4.979, 7.808, 20.787], [-7.43, 10.248, 20.807], [-9.762, 12.614, 20.75], [-0.18, 3.012, 20.844], [-2.604, 5.42, 20.783], [-5.016, 5.376, 21.745], [-7.409, 7.77, 21.605], [-9.857, 10.252, 21.741], [-0.14, 0.524, 21.583], [-2.655, 3.017, 21.654]]}, "structure_relaxed_in_r2scan": {"lattice_angstrom": [[4.012, 4.012, 0.0], [-12.035, 12.035, 0.0], [3.533, -2.39, 38.059]], "species": ["Rh", "Rh", "Rh", "Rh", "Rh", "Ge", "Ge", "Ge", "Ge", "Ge", "Ge", "Ge", "Ge", "Ge", "Ge", "Rh", "Rh", "Rh", "Rh", "Rh", "Rh", "Rh", "Rh", "Rh", "Rh", "P", "P", "P", "P", "P", "P", "P", "P", "In", "In", "In", "In", "In", "In", "P", "P", "P", "P", "P", "P", "Al", "Al", "Al", "Al", "Al", "Al", "P", "P", "P", "P", "P", "P", "In", "In", "In", "In", "In", "In", "P", "P", "P", "P", "P", "P", "Al", "Al", "Al", "Al", "Al", "Al", "P", "P", "P", "P", "P", "P", "In", "In", "In", "In", "In", "In", "P", "P", "P", "P", "P", "P", "Al", "Al", "Al", "Al", "Al", "Al", "P", "P", "P", "P", "P", "P", "In", "In", "In", "In", "In", "In", "P", "P", "P", "P", "P", "P", "Al", "Al", "Al", "Al", "P", "P", "P", "Al", "Al", "P", "P", "P", "Rh", "Rh", "Rh", "Rh", "Rh", "Rh", "Rh", "Rh", "Rh", "Rh", "Ge", "Ge", "Ge", "Ge", "Ge", "Ge", "Ge", "Ge", "Ge", "Ge", "Rh", "Rh", "Rh", "Rh", "Rh", "Rh", "Rh", "Rh", "Rh", "Rh", "Ge", "Ge", "Ge", "Ge", "Ge", "Ge", "Ge", "Ge", "Ge", "Ge", "Rh", "Rh", "Rh", "Rh", "Rh", "Rh", "Rh", "Rh", "Rh", "Rh", "Ge", "Ge", "Ge", "Ge", "Ge", "Ge", "Ge", "Ge", "Ge", "Ge", "Rh", "Rh", "Rh", "Rh", "Rh"], "cartesian_positions_angstrom": [[-6.535, 9.728, -15.867], [-8.997, 12.243, -15.904], [-1.684, 4.981, -15.855], [0.672, 2.589, -15.801], [-4.161, 7.381, -15.813], [-6.598, 12.159, -15.112], [-8.894, 14.632, -15.072], [-1.723, 7.379, -15.104], [-4.126, 9.786, -15.053], [0.661, 4.986, -15.006], [-2.941, 3.698, -14.299], [-10.055, 10.984, -14.158], [-5.323, 6.095, -14.115], [-7.921, 8.531, -14.092], [-0.62, 1.359, -14.011], [-5.551, 8.68, -13.364], [-7.6, 10.841, -13.307], [-10.293, 13.603, -13.318], [-2.808, 6.14, -13.258], [-0.41, 3.834, -13.081], [-0.731, 8.081, -12.705], [-8.016, 15.176, -12.677], [-6.031, 12.993, -12.666], [-3.18, 10.099, -12.426], [1.3, 6.013, -12.51], [-8.359, 12.749, -12.315], [-5.484, 10.817, -12.073], [-3.762, 7.879, -12.131], [1.779, 3.698, -11.984], [-0.934, 5.82, -11.905], [-2.606, 4.193, -11.583], [-10.27, 12.41, -11.214], [-5.803, 7.668, -11.223], [-5.984, 13.957, -10.184], [-2.013, 9.332, -9.928], [1.95, 5.966, -9.904], [-5.989, 9.831, -9.753], [1.942, 2.367, -9.687], [-1.927, 6.409, -9.584], [-7.933, 14.107, -8.387], [-4.071, 5.988, -8.307], [-8.093, 10.048, -8.384], [-3.942, 9.996, -8.282], [-0.102, 2.072, -8.253], [0.09, 6.018, -8.144], [-8.031, 12.079, -7.074], [-4.023, 12.047, -7.04], [-4.064, 8.015, -6.986], [-7.984, 16.05, -7.014], [-3.982, 4.039, -6.936], [-0.023, 4.019, -6.906], [-6.034, 12.035, -5.733], [-10.004, 12.05, -5.71], [-2.025, 8.015, -5.699], [-6.055, 8.028, -5.691], [2.035, 3.999, -5.697], [-2.009, 4.026, -5.634], [-6.018, 10.03, -4.14], [-6.018, 14.041, -4.14], [-2.006, 6.018, -4.14], [-2.006, 10.03, -4.14], [-10.03, 14.041, -4.14], [2.006, 6.018, -4.14], [-4.012, 10.03, -2.588], [-8.024, 10.03, -2.588], [0.0, 6.018, -2.588], [-4.012, 6.018, -2.588], [-8.024, 14.041, -2.588], [0.0, 2.006, -2.588], [-4.012, 12.035, -1.294], [-8.024, 12.035, -1.294], [0.0, 8.024, -1.294], [-4.012, 8.024, -1.294], [0.0, 0.0, -1.294], [0.0, 4.012, -1.294], [-6.018, 12.035, 0.0], [-10.03, 12.035, 0.0], [-2.006, 8.024, 0.0], [-6.018, 8.024, 0.0], [2.006, 4.012, 0.0], [-2.006, 4.012, 0.0], [-6.018, 10.03, 1.552], [-6.018, 14.041, 1.552], [-2.006, 6.018, 1.552], [-2.006, 10.03, 1.552], [-10.03, 14.041, 1.552], [2.006, 6.018, 1.552], [-4.012, 10.03, 3.104], [-8.024, 10.03, 3.104], [0.0, 6.018, 3.104], [-4.012, 6.018, 3.104], [-8.024, 14.041, 3.104], [0.0, 2.006, 3.104], [-4.012, 12.035, 4.398], [-8.024, 12.035, 4.398], [0.0, 8.024, 4.398], [-4.012, 8.024, 4.398], [0.0, 0.0, 4.398], [0.0, 4.012, 4.398], [-6.026, 11.953, 5.744], [-10.031, 12.096, 5.665], [-2.032, 8.062, 5.723], [-5.992, 7.994, 5.66], [2.011, 4.025, 5.716], [-2.008, 4.0, 5.691], [-9.999, 10.075, 7.127], [-10.006, 14.063, 7.278], [-2.146, 6.013, 7.227], [1.953, 6.032, 7.295], [-5.965, 6.082, 7.311], [-5.936, 9.87, 7.331], [-8.083, 9.799, 8.668], [-0.149, 6.121, 8.741], [0.034, 1.955, 8.792], [-7.95, 13.864, 8.822], [-4.025, 5.844, 8.924], [-3.9, 10.242, 8.957], [-0.176, 4.057, 9.777], [-7.565, 11.728, 9.84], [-4.721, 12.086, 10.294], [-0.692, 7.916, 10.235], [-2.858, 9.122, 10.564], [2.086, 4.489, 10.688], [-8.372, 14.933, 10.727], [0.483, 1.36, 11.128], [-3.892, 6.504, 11.242], [-1.838, 3.728, 11.446], [-6.718, 8.603, 11.58], [-8.851, 11.317, 11.739], [-6.482, 10.975, 12.054], [-1.552, 5.937, 12.053], [-4.483, 8.747, 12.131], [0.566, 3.72, 12.236], [-9.35, 13.528, 12.23], [-6.185, 6.468, 12.447], [-3.81, 4.216, 12.533], [-11.038, 11.296, 12.634], [-1.472, 1.776, 12.659], [-8.657, 9.243, 12.708], [-2.238, 8.066, 13.386], [-7.077, 12.93, 13.532], [-4.603, 10.687, 13.602], [0.215, 5.79, 13.642], [2.551, 3.392, 13.742], [-2.607, 5.395, 14.403], [-5.037, 7.751, 14.389], [-7.365, 10.233, 14.574], [-0.192, 2.992, 14.549], [-9.918, 12.615, 14.564], [-5.021, 5.357, 15.156], [-0.246, 0.629, 15.354], [-7.386, 7.805, 15.288], [-9.837, 10.219, 15.262], [-2.595, 3.012, 15.288], [-3.035, 7.417, 15.735], [-5.323, 9.742, 15.888], [-7.857, 12.267, 15.832], [1.802, 2.602, 15.995], [-0.616, 5.026, 15.872], [-2.918, 9.82, 16.704], [-5.392, 12.23, 16.7], [-7.77, 14.665, 16.752], [1.795, 5.071, 16.79], [-0.599, 7.461, 16.699], [-4.236, 6.157, 17.504], [-6.622, 8.571, 17.7], [-9.073, 10.974, 17.566], [0.567, 1.349, 17.738], [-1.877, 3.778, 17.634], [-4.16, 8.521, 18.41], [-6.681, 11.049, 18.432], [-8.976, 13.338, 18.449], [0.525, 3.833, 18.475], [-1.85, 6.208, 18.417], [-6.165, 6.511, 19.038], [-8.678, 9.033, 19.042], [-11.001, 11.352, 19.071], [-1.456, 1.81, 19.075], [-3.874, 4.222, 19.035], [-2.25, 8.146, 19.926], [-4.623, 10.56, 19.775], [-7.036, 12.988, 19.957], [2.569, 3.338, 19.812], [0.122, 5.808, 19.889], [-4.963, 7.837, 20.754], [-7.441, 10.266, 20.767], [-9.761, 12.647, 20.757], [-0.158, 3.037, 20.772], [-2.584, 5.405, 20.747], [-5.027, 5.385, 21.683], [-7.398, 7.781, 21.582], [-9.836, 10.245, 21.723], [-0.186, 0.583, 21.56], [-2.617, 2.994, 21.642]]}}, {"contact_face": "(001)", "contact_strains_percent": [3.9, -1.1], "area_angstrom2": 96.6, "formula": "Al24Ge40In24P54Rh51", "electron_barrier_eV": 1.26, "hole_barrier_eV": 0.97, "interface_energy_J_per_m2": 0.72, "k_mesh": [4, 4, 1], "largest_force_eV_per_angstrom": 0.076, "relaxation_settled": true, "thickest_mixed_layer_angstrom": 1.6, "contact_atoms": 91, "contact_atoms_over_3.6_angstrom_from_the_semiconductors": 51, "structure_from_the_learned_potential": {"lattice_angstrom": [[4.012, 8.024, 0.0], [-8.024, 8.024, 0.0], [-2.088, 7.714, 38.054]], "species": ["Rh", "Rh", "Rh", "Rh", "Rh", "Ge", "Ge", "Ge", "Ge", "Ge", "Ge", "Ge", "Ge", "Ge", "Ge", "Rh", "Rh", "Rh", "Rh", "Rh", "Rh", "Rh", "Rh", "Rh", "Rh", "P", "P", "P", "P", "P", "P", "In", "In", "In", "In", "In", "In", "P", "P", "P", "P", "P", "P", "Al", "Al", "Al", "Al", "Al", "Al", "P", "P", "P", "P", "P", "P", "In", "In", "In", "In", "In", "In", "P", "P", "P", "P", "P", "P", "Al", "Al", "Al", "Al", "Al", "Al", "P", "P", "P", "P", "P", "P", "In", "In", "In", "In", "In", "In", "P", "P", "P", "P", "P", "P", "Al", "Al", "Al", "Al", "Al", "Al", "P", "P", "P", "P", "P", "P", "In", "In", "In", "In", "In", "In", "P", "P", "P", "P", "P", "P", "Al", "Al", "Al", "Rh", "Al", "Al", "P", "P", "P", "P", "P", "Al", "P", "Rh", "Rh", "Rh", "Rh", "Rh", "Rh", "Rh", "Rh", "Rh", "Rh", "Ge", "Ge", "Ge", "Ge", "Ge", "Ge", "Ge", "Ge", "Ge", "Ge", "Rh", "Rh", "Rh", "Rh", "Rh", "Rh", "Rh", "Rh", "Rh", "Rh", "Ge", "Ge", "Ge", "Ge", "Ge", "Ge", "Ge", "Ge", "Ge", "Ge", "Rh", "Rh", "Rh", "Rh", "Rh", "Rh", "Rh", "Rh", "Rh", "Rh", "Ge", "Ge", "Ge", "Ge", "Ge", "Ge", "Ge", "Ge", "Ge", "Ge", "Rh", "Rh", "Rh", "Rh", "Rh"], "cartesian_positions_angstrom": [[-2.094, 8.898, -15.62], [-1.251, 5.677, -15.592], [-2.906, 11.922, -15.558], [-0.521, 2.505, -15.546], [-3.71, 15.212, -15.558], [-6.48, 9.268, -14.833], [0.853, 4.57, -14.793], [-5.666, 6.031, -14.79], [-0.84, 10.891, -14.653], [0.093, 7.796, -14.687], [-3.896, 8.279, -14.135], [-2.932, 5.286, -13.914], [2.72, 6.754, -13.807], [1.771, 9.909, -13.747], [-4.642, 11.478, -13.718], [-1.784, 7.422, -13.151], [-0.851, 3.942, -12.993], [-3.183, 13.464, -12.998], [0.042, 1.033, -12.966], [-2.531, 10.378, -12.805], [0.226, 11.606, -12.453], [-4.577, 6.496, -12.439], [1.68, 4.992, -12.41], [1.188, 7.881, -12.36], [-5.225, 9.232, -12.367], [-0.382, 6.071, -11.982], [1.111, 2.843, -11.97], [-6.738, 7.443, -11.855], [-1.77, 12.277, -11.604], [-3.164, 8.36, -11.549], [-2.063, 3.764, -11.015], [1.991, 9.416, -10.088], [2.028, 6.355, -10.077], [-2.019, 10.107, -9.94], [-5.995, 6.098, -9.71], [-6.061, 9.952, -9.734], [-1.839, 5.913, -9.696], [0.013, 9.992, -8.389], [-4.085, 14.053, -8.313], [-0.111, 1.922, -8.311], [-3.997, 10.101, -8.288], [-3.935, 6.085, -8.247], [0.186, 6.039, -8.221], [0.009, 12.008, -7.046], [0.003, 3.982, -7.027], [-0.001, 8.048, -6.99], [-4.014, 16.035, -6.971], [-4.038, 12.08, -6.98], [-3.986, 8.085, -6.964], [-2.0, 12.041, -5.723], [-6.006, 8.024, -5.694], [1.99, 3.996, -5.69], [2.003, 8.033, -5.679], [-2.007, 4.005, -5.721], [-1.992, 8.032, -5.68], [-2.006, 10.03, -4.14], [-6.018, 6.018, -4.14], [-6.018, 10.03, -4.14], [2.006, 6.018, -4.14], [2.006, 10.03, -4.14], [-2.006, 6.018, -4.14], [0.0, 10.03, -2.588], [-4.012, 6.018, -2.588], [-4.012, 10.03, -2.588], [-4.012, 14.041, -2.588], [0.0, 2.006, -2.588], [0.0, 6.018, -2.588], [0.0, 12.035, -1.294], [-4.012, 8.024, -1.294], [-4.012, 12.035, -1.294], [0.0, 0.0, -1.294], [0.0, 4.012, -1.294], [0.0, 8.024, -1.294], [-2.006, 12.035, 0.0], [-6.018, 8.024, 0.0], [2.006, 4.012, 0.0], [2.006, 8.024, 0.0], [-2.006, 4.012, 0.0], [-2.006, 8.024, 0.0], [-2.006, 10.03, 1.552], [-6.018, 6.018, 1.552], [-6.018, 10.03, 1.552], [2.006, 6.018, 1.552], [2.006, 10.03, 1.552], [-2.006, 6.018, 1.552], [0.0, 10.03, 3.104], [-4.012, 6.018, 3.104], [-4.012, 10.03, 3.104], [-4.012, 14.041, 3.104], [0.0, 2.006, 3.104], [0.0, 6.018, 3.104], [0.0, 12.035, 4.398], [-4.012, 8.024, 4.398], [-4.012, 12.035, 4.398], [0.0, 0.0, 4.398], [0.0, 4.012, 4.398], [0.0, 8.024, 4.398], [-2.009, 11.994, 5.668], [-6.015, 8.081, 5.696], [1.98, 3.996, 5.712], [2.0, 8.034, 5.7], [-1.981, 3.986, 5.712], [-1.998, 7.997, 5.665], [-5.916, 6.018, 7.146], [1.823, 6.024, 7.239], [-2.1, 9.981, 7.229], [-1.847, 6.017, 7.246], [-1.986, 1.993, 7.307], [-6.035, 10.047, 7.343], [-4.049, 14.06, 8.515], [-3.883, 6.04, 8.651], [-0.081, 9.865, 8.721], [-4.03, 9.944, 8.918], [-0.002, 2.086, 9.001], [-0.017, 6.05, 9.057], [0.048, 11.96, 9.745], [-3.969, 12.139, 9.856], [-4.048, 15.949, 9.932], [-3.962, 7.817, 10.216], [-0.164, 8.142, 10.427], [0.216, 4.081, 10.486], [-5.969, 7.078, 10.88], [-1.81, 12.879, 10.924], [2.149, 7.971, 11.536], [-5.659, 12.485, 11.582], [-2.741, 3.256, 11.67], [-3.857, 9.792, 11.739], [-3.205, 6.493, 11.815], [-1.933, 8.276, 12.256], [-0.696, 2.215, 12.24], [-1.395, 5.098, 12.278], [-3.406, 12.109, 12.355], [-3.796, 15.159, 12.419], [0.712, 9.303, 12.747], [-4.221, 4.732, 12.837], [1.548, 6.199, 12.878], [-4.912, 7.744, 12.935], [-5.778, 10.766, 13.06], [-1.56, 10.439, 13.58], [0.166, 3.978, 13.813], [-0.589, 7.074, 13.841], [-7.118, 8.927, 13.858], [-2.312, 13.799, 13.907], [-1.754, 1.778, 14.604], [-3.193, 8.228, 14.7], [3.14, 6.639, 14.705], [-2.531, 4.957, 14.683], [-4.136, 11.428, 14.712], [0.167, 10.935, 15.364], [1.819, 4.592, 15.485], [1.038, 7.708, 15.504], [-4.57, 6.169, 15.531], [-5.342, 9.246, 15.531], [-3.367, 13.353, 16.161], [-0.192, 0.579, 16.102], [-0.974, 3.658, 16.067], [-1.748, 6.823, 16.109], [-2.57, 10.188, 16.059], [-6.089, 7.432, 17.024], [1.181, 2.617, 16.96], [0.342, 5.79, 17.021], [-0.487, 9.039, 16.933], [-1.242, 12.238, 16.966], [-3.469, 6.426, 17.883], [-4.264, 9.66, 17.804], [-5.071, 12.846, 17.841], [2.106, 8.024, 17.838], [-2.703, 3.182, 17.753], [-2.183, 8.589, 18.669], [-2.954, 11.73, 18.681], [-3.792, 14.995, 18.686], [-0.577, 2.103, 18.655], [-1.367, 5.2, 18.691], [-4.973, 7.79, 19.319], [-5.775, 10.939, 19.29], [1.428, 6.072, 19.293], [0.596, 9.362, 19.259], [-4.158, 4.45, 19.3], [-2.23, 13.678, 20.121], [-7.075, 8.872, 20.165], [0.132, 3.962, 20.194], [-0.741, 7.182, 20.078], [-1.482, 10.447, 20.204], [-3.255, 8.277, 21.039], [-4.057, 11.468, 20.98], [3.166, 6.61, 20.972], [-1.691, 1.781, 20.938], [-2.468, 4.962, 21.03], [-4.56, 6.183, 21.864], [-5.379, 9.405, 21.908], [1.856, 4.484, 21.883], [0.998, 7.656, 21.756], [0.247, 10.872, 21.943]]}, "structure_relaxed_in_r2scan": {"lattice_angstrom": [[4.012, 8.024, 0.0], [-8.024, 8.024, 0.0], [-2.128, 7.713, 38.035]], "species": ["Rh", "Rh", "Rh", "Rh", "Rh", "Ge", "Ge", "Ge", "Ge", "Ge", "Ge", "Ge", "Ge", "Ge", "Ge", "Rh", "Rh", "Rh", "Rh", "Rh", "Rh", "Rh", "Rh", "Rh", "Rh", "P", "P", "P", "P", "P", "P", "In", "In", "In", "In", "In", "In", "P", "P", "P", "P", "P", "P", "Al", "Al", "Al", "Al", "Al", "Al", "P", "P", "P", "P", "P", "P", "In", "In", "In", "In", "In", "In", "P", "P", "P", "P", "P", "P", "Al", "Al", "Al", "Al", "Al", "Al", "P", "P", "P", "P", "P", "P", "In", "In", "In", "In", "In", "In", "P", "P", "P", "P", "P", "P", "Al", "Al", "Al", "Al", "Al", "Al", "P", "P", "P", "P", "P", "P", "In", "In", "In", "In", "In", "In", "P", "P", "P", "P", "P", "P", "Al", "Al", "Al", "Rh", "Al", "Al", "P", "P", "P", "P", "P", "Al", "P", "Rh", "Rh", "Rh", "Rh", "Rh", "Rh", "Rh", "Rh", "Rh", "Rh", "Ge", "Ge", "Ge", "Ge", "Ge", "Ge", "Ge", "Ge", "Ge", "Ge", "Rh", "Rh", "Rh", "Rh", "Rh", "Rh", "Rh", "Rh", "Rh", "Rh", "Ge", "Ge", "Ge", "Ge", "Ge", "Ge", "Ge", "Ge", "Ge", "Ge", "Rh", "Rh", "Rh", "Rh", "Rh", "Rh", "Rh", "Rh", "Rh", "Rh", "Ge", "Ge", "Ge", "Ge", "Ge", "Ge", "Ge", "Ge", "Ge", "Ge", "Rh", "Rh", "Rh", "Rh", "Rh"], "cartesian_positions_angstrom": [[-2.027, 8.88, -15.656], [-1.217, 5.657, -15.601], [-2.864, 11.99, -15.562], [-0.487, 2.54, -15.547], [-3.629, 15.154, -15.564], [-6.484, 9.279, -14.927], [0.846, 4.566, -14.769], [-5.574, 6.05, -14.763], [-0.794, 10.886, -14.704], [0.18, 7.78, -14.732], [-3.843, 8.374, -14.124], [-2.882, 5.306, -13.889], [2.781, 6.727, -13.815], [1.801, 9.906, -13.748], [-4.626, 11.524, -13.743], [-1.733, 7.459, -13.216], [-0.872, 3.945, -12.939], [-3.14, 13.478, -12.993], [0.091, 1.039, -12.984], [-2.505, 10.402, -12.892], [0.234, 11.6, -12.475], [-4.534, 6.543, -12.419], [1.659, 5.002, -12.403], [1.235, 7.85, -12.378], [-5.198, 9.274, -12.34], [-0.371, 6.135, -11.935], [1.129, 2.848, -12.012], [-6.703, 7.463, -11.829], [-1.76, 12.249, -11.571], [-3.098, 8.384, -11.573], [-2.099, 3.719, -11.001], [1.942, 9.393, -10.048], [1.996, 6.42, -10.049], [-2.038, 10.104, -9.907], [-6.037, 6.059, -9.707], [-6.056, 9.95, -9.731], [-1.857, 5.9, -9.711], [-0.011, 9.98, -8.358], [-4.119, 14.041, -8.322], [-0.117, 1.929, -8.327], [-4.013, 10.081, -8.27], [-3.958, 6.073, -8.266], [0.156, 6.014, -8.213], [-0.009, 12.006, -7.037], [-0.014, 3.968, -7.018], [-0.027, 8.028, -6.979], [-4.029, 16.031, -6.981], [-4.065, 12.071, -6.974], [-4.011, 8.058, -6.958], [-2.021, 12.042, -5.72], [-6.029, 8.022, -5.692], [1.972, 3.996, -5.68], [1.991, 8.03, -5.682], [-2.023, 4.003, -5.714], [-2.016, 8.026, -5.673], [-2.006, 10.03, -4.14], [-6.018, 6.018, -4.14], [-6.018, 10.03, -4.14], [2.006, 6.018, -4.14], [2.006, 10.03, -4.14], [-2.006, 6.018, -4.14], [0.0, 10.03, -2.588], [-4.012, 6.018, -2.588], [-4.012, 10.03, -2.588], [-4.012, 14.041, -2.588], [0.0, 2.006, -2.588], [0.0, 6.018, -2.588], [0.0, 12.035, -1.294], [-4.012, 8.024, -1.294], [-4.012, 12.035, -1.294], [0.0, 0.0, -1.294], [0.0, 4.012, -1.294], [0.0, 8.024, -1.294], [-2.006, 12.035, 0.0], [-6.018, 8.024, 0.0], [2.006, 4.012, 0.0], [2.006, 8.024, 0.0], [-2.006, 4.012, 0.0], [-2.006, 8.024, 0.0], [-2.006, 10.03, 1.552], [-6.018, 6.018, 1.552], [-6.018, 10.03, 1.552], [2.006, 6.018, 1.552], [2.006, 10.03, 1.552], [-2.006, 6.018, 1.552], [0.0, 10.03, 3.104], [-4.012, 6.018, 3.104], [-4.012, 10.03, 3.104], [-4.012, 14.041, 3.104], [0.0, 2.006, 3.104], [0.0, 6.018, 3.104], [0.0, 12.035, 4.398], [-4.012, 8.024, 4.398], [-4.012, 12.035, 4.398], [0.0, 0.0, 4.398], [0.0, 4.012, 4.398], [0.0, 8.024, 4.398], [-2.011, 11.996, 5.679], [-6.011, 8.084, 5.695], [1.983, 3.999, 5.716], [1.998, 8.035, 5.699], [-1.984, 3.998, 5.718], [-2.002, 7.996, 5.674], [-5.953, 6.027, 7.142], [1.815, 6.024, 7.241], [-2.087, 9.979, 7.233], [-1.853, 6.021, 7.261], [-1.967, 1.995, 7.295], [-6.023, 10.046, 7.34], [-4.064, 14.103, 8.545], [-3.919, 6.014, 8.654], [-0.061, 9.863, 8.724], [-4.011, 9.951, 8.926], [0.008, 2.066, 8.977], [-0.024, 6.073, 9.064], [0.028, 11.94, 9.759], [-3.933, 12.152, 9.825], [-4.078, 15.971, 9.997], [-4.002, 7.804, 10.2], [-0.135, 8.162, 10.45], [0.145, 4.049, 10.443], [-5.977, 7.034, 10.94], [-1.825, 12.828, 10.987], [2.131, 7.966, 11.649], [-5.716, 12.434, 11.494], [-2.643, 3.307, 11.619], [-3.918, 9.815, 11.724], [-3.201, 6.496, 11.808], [-1.963, 8.31, 12.222], [-0.694, 2.204, 12.258], [-1.302, 5.204, 12.272], [-3.511, 12.118, 12.358], [-3.777, 15.144, 12.465], [0.69, 9.415, 12.762], [-4.12, 4.71, 12.83], [1.615, 6.093, 12.896], [-4.891, 7.765, 12.905], [-5.854, 10.786, 13.063], [-1.595, 10.463, 13.601], [0.135, 3.987, 13.842], [-0.546, 7.123, 13.798], [-7.133, 8.918, 13.884], [-2.274, 13.735, 13.899], [-1.744, 1.794, 14.661], [-3.199, 8.238, 14.705], [3.172, 6.617, 14.759], [-2.496, 4.996, 14.704], [-4.15, 11.392, 14.714], [0.181, 10.965, 15.371], [1.829, 4.57, 15.513], [1.062, 7.693, 15.485], [-4.55, 6.184, 15.516], [-5.334, 9.249, 15.518], [-3.338, 13.287, 16.132], [-0.166, 0.544, 16.11], [-0.961, 3.706, 16.066], [-1.732, 6.878, 16.089], [-2.551, 10.182, 16.041], [-6.056, 7.427, 17.019], [1.185, 2.611, 16.965], [0.358, 5.82, 17.017], [-0.445, 9.054, 16.928], [-1.209, 12.247, 16.972], [-3.454, 6.442, 17.867], [-4.274, 9.651, 17.793], [-5.074, 12.848, 17.836], [2.098, 8.042, 17.832], [-2.698, 3.201, 17.75], [-2.173, 8.606, 18.662], [-2.963, 11.725, 18.666], [-3.789, 14.988, 18.653], [-0.576, 2.117, 18.644], [-1.364, 5.239, 18.674], [-4.96, 7.775, 19.315], [-5.783, 10.943, 19.279], [1.431, 6.09, 19.286], [0.604, 9.386, 19.267], [-4.166, 4.47, 19.269], [-2.243, 13.675, 20.102], [-7.077, 8.864, 20.132], [0.13, 3.981, 20.174], [-0.73, 7.207, 20.067], [-1.489, 10.458, 20.19], [-3.225, 8.257, 21.039], [-4.052, 11.474, 20.94], [3.189, 6.615, 20.934], [-1.671, 1.814, 20.937], [-2.447, 4.971, 20.956], [-4.53, 6.098, 21.835], [-5.363, 9.404, 21.892], [1.866, 4.469, 21.89], [1.019, 7.653, 21.77], [0.243, 10.95, 21.924]]}}, {"contact_face": "(001)", "contact_strains_percent": [3.5, -3.5], "area_angstrom2": 112.7, "formula": "Al28Ge48In28P63Rh61", "electron_barrier_eV": 1.18, "hole_barrier_eV": 1.06, "interface_energy_J_per_m2": 0.87, "rough_electron_barriers_at_the_semiconductors_upper_and_lower_faces_from_the_field_in_its_middle_eV": [1.26, 1.09], "k_mesh": [4, 2, 1], "largest_force_eV_per_angstrom": 0.072, "relaxation_settled": true, "thickest_mixed_layer_angstrom": 0.9, "contact_atoms": 109, "contact_atoms_over_3.6_angstrom_from_the_semiconductors": 63, "structure_from_the_learned_potential": {"lattice_angstrom": [[4.012, 8.024, 0.0], [-12.035, 4.012, 0.0], [3.001, -3.293, 38.205]], "species": ["Rh", "Rh", "Rh", "Rh", "Rh", "Rh", "Ge", "Ge", "Ge", "Ge", "Ge", "Ge", "Ge", "Ge", "Ge", "Ge", "Ge", "Ge", "Rh", "Rh", "Rh", "Rh", "Rh", "Rh", "Rh", "Rh", "Rh", "Rh", "Rh", "Rh", "P", "P", "P", "P", "P", "P", "P", "In", "In", "In", "In", "In", "In", "In", "P", "P", "P", "P", "P", "P", "P", "Al", "Al", "Al", "Al", "Al", "Al", "Al", "P", "P", "P", "P", "P", "P", "P", "In", "In", "In", "In", "In", "In", "In", "P", "P", "P", "P", "P", "P", "P", "Al", "Al", "Al", "Al", "Al", "Al", "Al", "P", "P", "P", "P", "P", "P", "P", "In", "In", "In", "In", "In", "In", "In", "P", "P", "P", "P", "P", "P", "P", "Al", "Al", "Al", "Al", "Al", "Al", "Al", "P", "P", "P", "P", "P", "P", "P", "In", "In", "In", "In", "In", "In", "In", "P", "P", "P", "P", "P", "P", "P", "Al", "Al", "Al", "Al", "Al", "Al", "Rh", "P", "P", "P", "Al", "P", "P", "P", "P", "Rh", "Rh", "Rh", "Rh", "Rh", "Rh", "Rh", "Rh", "Rh", "Rh", "Rh", "Rh", "Ge", "Ge", "Ge", "Ge", "Ge", "Ge", "Ge", "Ge", "Ge", "Ge", "Ge", "Ge", "Rh", "Rh", "Rh", "Rh", "Rh", "Rh", "Rh", "Rh", "Rh", "Rh", "Rh", "Rh", "Ge", "Ge", "Ge", "Ge", "Ge", "Ge", "Ge", "Ge", "Ge", "Ge", "Ge", "Ge", "Rh", "Rh", "Rh", "Rh", "Rh", "Rh", "Rh", "Rh", "Rh", "Rh", "Rh", "Rh", "Ge", "Ge", "Ge", "Ge", "Ge", "Ge", "Ge", "Ge", "Ge", "Ge", "Ge", "Ge", "Rh", "Rh", "Rh", "Rh", "Rh", "Rh"], "cartesian_positions_angstrom": [[-5.503, 3.738, -15.63], [-6.884, 10.492, -15.644], [-0.841, 8.429, -15.58], [0.531, 1.776, -15.566], [-6.213, 6.934, -15.567], [-0.113, 5.085, -15.516], [-1.411, 3.033, -14.76], [-2.822, 9.644, -14.786], [-7.488, 4.934, -14.773], [-2.067, 6.38, -14.694], [3.172, 7.73, -14.763], [-7.93, 8.443, -14.673], [-5.209, 10.688, -13.974], [-4.639, 7.358, -13.886], [-3.8, 4.141, -13.792], [-9.837, 6.116, -13.788], [0.678, 8.857, -13.776], [1.583, 5.692, -13.732], [-11.111, 4.037, -13.123], [-5.786, 5.18, -12.956], [-5.347, 2.192, -12.961], [-0.495, 6.65, -12.862], [0.286, 3.638, -12.858], [-7.769, 6.998, -12.632], [-2.321, 2.655, -12.45], [-3.998, 9.219, -12.504], [-8.289, 9.586, -12.388], [-8.352, 4.294, -12.431], [-3.15, 6.364, -12.319], [2.254, 7.829, -12.281], [-0.266, 1.578, -11.999], [-1.568, 4.745, -11.844], [-1.873, 8.235, -11.79], [-6.184, 8.586, -11.762], [-9.7, 7.897, -11.658], [-6.448, 3.577, -11.484], [-10.121, 4.102, -11.038], [-6.004, 6.19, -10.356], [2.113, 6.309, -10.062], [-2.048, 1.457, -9.949], [-2.0, 9.774, -9.67], [-1.984, 6.007, -9.668], [-10.006, 6.224, -9.649], [-6.129, 10.015, -9.639], [-4.156, 6.044, -8.406], [-7.83, 6.058, -8.374], [0.132, 6.037, -8.341], [-0.1, 2.045, -8.284], [-3.938, 1.983, -8.28], [-4.044, 10.0, -8.199], [-8.154, 10.038, -8.183], [-4.019, 4.05, -7.045], [-7.979, 4.071, -7.026], [-0.027, 4.033, -7.003], [-8.026, 7.997, -6.989], [0.02, 0.047, -6.969], [0.028, 8.006, -6.969], [-4.047, 7.98, -6.967], [-9.988, 4.025, -5.708], [1.987, 3.992, -5.701], [-5.992, 4.008, -5.708], [-6.036, 8.019, -5.671], [2.022, 8.031, -5.672], [-2.031, 4.037, -5.712], [-2.007, 8.004, -5.709], [-6.018, 10.03, -4.14], [-10.03, 6.018, -4.14], [-2.006, 10.03, -4.14], [-6.018, 6.018, -4.14], [2.006, 6.018, -4.14], [-2.006, 2.006, -4.14], [-2.006, 6.018, -4.14], [-4.012, 10.03, -2.588], [-8.024, 6.018, -2.588], [-4.012, 2.006, -2.588], [-4.012, 6.018, -2.588], [-8.024, 10.03, -2.588], [0.0, 2.006, -2.588], [0.0, 6.018, -2.588], [-8.024, 4.012, -1.294], [-8.024, 8.024, -1.294], [-4.012, 4.012, -1.294], [-4.012, 8.024, -1.294], [0.0, 0.0, -1.294], [0.0, 4.012, -1.294], [0.0, 8.024, -1.294], [-10.03, 4.012, 0.0], [2.006, 4.012, 0.0], [-6.018, 4.012, 0.0], [-6.018, 8.024, 0.0], [2.006, 8.024, 0.0], [-2.006, 4.012, 0.0], [-2.006, 8.024, 0.0], [-6.018, 10.03, 1.552], [-10.03, 6.018, 1.552], [-2.006, 10.03, 1.552], [-6.018, 6.018, 1.552], [2.006, 6.018, 1.552], [-2.006, 2.006, 1.552], [-2.006, 6.018, 1.552], [-4.012, 10.03, 3.104], [-8.024, 6.018, 3.104], [-4.012, 2.006, 3.104], [-4.012, 6.018, 3.104], [-8.024, 10.03, 3.104], [0.0, 2.006, 3.104], [0.0, 6.018, 3.104], [-8.024, 4.012, 4.398], [-8.024, 8.024, 4.398], [-4.012, 4.012, 4.398], [-4.012, 8.024, 4.398], [0.0, 0.0, 4.398], [0.0, 4.012, 4.398], [0.0, 8.024, 4.398], [-10.013, 4.012, 5.689], [2.035, 4.047, 5.674], [-5.998, 3.96, 5.711], [-6.04, 7.936, 5.712], [1.994, 8.082, 5.702], [-2.037, 4.021, 5.679], [-2.006, 7.986, 5.689], [-6.118, 9.986, 7.203], [1.904, 6.056, 7.231], [-9.873, 6.048, 7.219], [-2.092, 5.984, 7.275], [-5.864, 1.943, 7.282], [-2.119, 2.069, 7.295], [-6.009, 5.929, 7.324], [0.068, 2.452, 8.532], [-3.998, 9.692, 8.571], [-8.129, 10.316, 8.702], [-0.088, 6.246, 8.758], [-4.046, 5.703, 8.938], [-7.968, 5.678, 8.939], [-3.972, 1.929, 9.116], [0.044, 0.443, 9.609], [-8.169, 3.532, 9.924], [-3.975, 7.794, 9.968], [0.11, 4.292, 10.005], [-0.009, 7.925, 10.513], [-4.421, 3.825, 10.55], [-7.833, 9.595, 10.924], [-6.396, 11.448, 10.96], [-6.054, 8.254, 11.009], [2.005, 5.074, 11.252], [-7.561, 6.289, 11.286], [-2.171, 7.656, 11.614], [-0.907, 0.872, 11.699], [-6.55, 3.156, 11.695], [-1.384, 4.216, 11.809], [1.73, 7.142, 12.203], [-2.851, 2.133, 12.263], [-3.38, 5.184, 12.349], [-8.708, 4.094, 12.381], [-4.161, 8.75, 12.399], [-9.456, 7.31, 12.509], [-1.591, 9.473, 12.95], [-0.909, 6.236, 12.953], [-0.214, 2.64, 12.96], [-6.188, 5.016, 12.969], [-7.484, 11.615, 13.056], [-6.755, 8.027, 13.148], [1.132, 4.949, 13.764], [-4.744, 6.805, 13.824], [-4.26, 3.498, 13.835], [-5.558, 10.176, 13.856], [-10.193, 5.485, 13.912], [0.415, 8.319, 13.875], [2.865, 7.062, 14.705], [-7.76, 4.423, 14.738], [-3.156, 9.102, 14.779], [-8.499, 7.689, 14.806], [-1.774, 2.367, 14.762], [-2.417, 5.727, 14.777], [-0.475, 4.438, 15.556], [-7.199, 9.83, 15.603], [-5.848, 3.115, 15.607], [-1.19, 7.842, 15.629], [-6.486, 6.468, 15.635], [0.167, 1.071, 15.636], [-4.522, 10.544, 16.192], [-9.182, 5.746, 16.224], [1.49, 8.47, 16.151], [2.157, 5.174, 16.121], [-3.172, 3.792, 16.14], [-3.834, 7.138, 16.167], [-5.811, 8.412, 17.055], [-10.511, 3.689, 17.111], [0.166, 6.371, 17.052], [0.883, 3.024, 17.044], [-4.491, 1.706, 17.072], [-5.145, 5.036, 17.072], [-6.895, 2.908, 17.969], [-7.52, 6.245, 17.959], [-0.881, 0.859, 17.944], [-8.221, 9.566, 17.939], [-1.522, 4.196, 17.92], [-2.212, 7.552, 17.982], [-4.176, 8.837, 18.827], [-8.859, 4.168, 18.86], [1.839, 6.772, 18.799], [-9.512, 7.476, 18.818], [-2.838, 2.145, 18.797], [-3.498, 5.442, 18.822], [-6.848, 8.17, 19.421], [-7.527, 11.52, 19.425], [-0.838, 6.088, 19.393], [-0.148, 2.776, 19.38], [-1.498, 9.505, 19.4], [-6.175, 4.819, 19.419], [-5.555, 10.256, 20.282], [-10.211, 5.583, 20.325], [0.471, 8.212, 20.219], [1.139, 4.862, 20.27], [-4.227, 3.54, 20.276], [-4.886, 6.888, 20.256], [-3.124, 9.129, 21.157], [-7.829, 4.4, 21.172], [2.844, 7.049, 21.14], [-8.467, 7.716, 21.195], [-1.807, 2.321, 21.103], [-2.51, 5.661, 21.183], [-5.866, 3.206, 22.084], [-6.502, 6.413, 22.107], [0.169, 1.188, 22.107], [-7.212, 9.881, 22.047], [-0.523, 4.381, 22.029], [-1.184, 7.762, 21.963]]}, "structure_relaxed_in_r2scan": {"lattice_angstrom": [[4.012, 8.024, 0.0], [-12.035, 4.012, 0.0], [2.98, -3.274, 38.21]], "species": ["Rh", "Rh", "Rh", "Rh", "Rh", "Rh", "Ge", "Ge", "Ge", "Ge", "Ge", "Ge", "Ge", "Ge", "Ge", "Ge", "Ge", "Ge", "Rh", "Rh", "Rh", "Rh", "Rh", "Rh", "Rh", "Rh", "Rh", "Rh", "Rh", "Rh", "P", "P", "P", "P", "P", "P", "P", "In", "In", "In", "In", "In", "In", "In", "P", "P", "P", "P", "P", "P", "P", "Al", "Al", "Al", "Al", "Al", "Al", "Al", "P", "P", "P", "P", "P", "P", "P", "In", "In", "In", "In", "In", "In", "In", "P", "P", "P", "P", "P", "P", "P", "Al", "Al", "Al", "Al", "Al", "Al", "Al", "P", "P", "P", "P", "P", "P", "P", "In", "In", "In", "In", "In", "In", "In", "P", "P", "P", "P", "P", "P", "P", "Al", "Al", "Al", "Al", "Al", "Al", "Al", "P", "P", "P", "P", "P", "P", "P", "In", "In", "In", "In", "In", "In", "In", "P", "P", "P", "P", "P", "P", "P", "Al", "Al", "Al", "Al", "Al", "Al", "Rh", "P", "P", "P", "Al", "P", "P", "P", "P", "Rh", "Rh", "Rh", "Rh", "Rh", "Rh", "Rh", "Rh", "Rh", "Rh", "Rh", "Rh", "Ge", "Ge", "Ge", "Ge", "Ge", "Ge", "Ge", "Ge", "Ge", "Ge", "Ge", "Ge", "Rh", "Rh", "Rh", "Rh", "Rh", "Rh", "Rh", "Rh", "Rh", "Rh", "Rh", "Rh", "Ge", "Ge", "Ge", "Ge", "Ge", "Ge", "Ge", "Ge", "Ge", "Ge", "Ge", "Ge", "Rh", "Rh", "Rh", "Rh", "Rh", "Rh", "Rh", "Rh", "Rh", "Rh", "Rh", "Rh", "Ge", "Ge", "Ge", "Ge", "Ge", "Ge", "Ge", "Ge", "Ge", "Ge", "Ge", "Ge", "Rh", "Rh", "Rh", "Rh", "Rh", "Rh"], "cartesian_positions_angstrom": [[-5.493, 3.693, -15.611], [-6.859, 10.449, -15.692], [-0.836, 8.422, -15.598], [0.533, 1.748, -15.59], [-6.208, 6.975, -15.552], [-0.105, 5.064, -15.521], [-1.353, 3.036, -14.76], [-2.824, 9.633, -14.839], [-7.466, 4.958, -14.803], [-2.052, 6.344, -14.732], [3.156, 7.693, -14.909], [-7.914, 8.472, -14.648], [-5.193, 10.685, -13.995], [-4.602, 7.35, -13.88], [-3.78, 4.081, -13.782], [-9.818, 6.121, -13.833], [0.733, 8.844, -13.828], [1.592, 5.715, -13.74], [-11.169, 3.947, -13.249], [-5.788, 5.119, -12.943], [-5.332, 2.101, -12.991], [-0.506, 6.614, -12.851], [0.356, 3.593, -12.776], [-7.661, 7.05, -12.61], [-2.238, 2.618, -12.434], [-4.037, 9.226, -12.439], [-8.293, 9.601, -12.293], [-8.442, 4.387, -12.464], [-3.154, 6.312, -12.295], [2.233, 7.836, -12.227], [-0.176, 1.484, -12.014], [-1.544, 4.731, -11.856], [-1.886, 8.207, -11.758], [-6.188, 8.647, -11.769], [-9.624, 7.859, -11.648], [-6.551, 3.471, -11.585], [-10.261, 4.197, -11.103], [-5.978, 6.135, -10.39], [2.132, 6.275, -10.034], [-2.063, 1.421, -9.939], [-2.018, 9.835, -9.693], [-2.001, 6.033, -9.684], [-9.973, 6.267, -9.601], [-6.16, 10.106, -9.653], [-4.161, 6.054, -8.406], [-7.807, 6.049, -8.36], [0.119, 6.02, -8.351], [-0.1, 2.04, -8.292], [-3.953, 1.982, -8.298], [-4.065, 10.013, -8.22], [-8.146, 10.031, -8.146], [-4.019, 4.052, -7.049], [-7.98, 4.062, -7.017], [-0.036, 4.025, -6.997], [-8.017, 7.982, -6.966], [0.018, 0.044, -6.952], [0.014, 7.999, -6.985], [-4.058, 7.99, -6.977], [-9.989, 4.028, -5.701], [1.984, 3.996, -5.701], [-5.993, 4.007, -5.706], [-6.03, 8.02, -5.659], [2.007, 8.033, -5.676], [-2.038, 4.036, -5.71], [-2.016, 8.01, -5.716], [-6.018, 10.03, -4.14], [-10.03, 6.018, -4.14], [-2.006, 10.03, -4.14], [-6.018, 6.018, -4.14], [2.006, 6.018, -4.14], [-2.006, 2.006, -4.14], [-2.006, 6.018, -4.14], [-4.012, 10.03, -2.588], [-8.024, 6.018, -2.588], [-4.012, 2.006, -2.588], [-4.012, 6.018, -2.588], [-8.024, 10.03, -2.588], [0.0, 2.006, -2.588], [0.0, 6.018, -2.588], [-8.024, 4.012, -1.294], [-8.024, 8.024, -1.294], [-4.012, 4.012, -1.294], [-4.012, 8.024, -1.294], [0.0, 0.0, -1.294], [0.0, 4.012, -1.294], [0.0, 8.024, -1.294], [-10.03, 4.012, 0.0], [2.006, 4.012, 0.0], [-6.018, 4.012, 0.0], [-6.018, 8.024, 0.0], [2.006, 8.024, 0.0], [-2.006, 4.012, 0.0], [-2.006, 8.024, 0.0], [-6.018, 10.03, 1.552], [-10.03, 6.018, 1.552], [-2.006, 10.03, 1.552], [-6.018, 6.018, 1.552], [2.006, 6.018, 1.552], [-2.006, 2.006, 1.552], [-2.006, 6.018, 1.552], [-4.012, 10.03, 3.104], [-8.024, 6.018, 3.104], [-4.012, 2.006, 3.104], [-4.012, 6.018, 3.104], [-8.024, 10.03, 3.104], [0.0, 2.006, 3.104], [0.0, 6.018, 3.104], [-8.024, 4.012, 4.398], [-8.024, 8.024, 4.398], [-4.012, 4.012, 4.398], [-4.012, 8.024, 4.398], [0.0, 0.0, 4.398], [0.0, 4.012, 4.398], [0.0, 8.024, 4.398], [-10.015, 4.027, 5.694], [2.032, 4.054, 5.682], [-5.999, 3.975, 5.702], [-6.04, 7.936, 5.706], [1.997, 8.093, 5.709], [-2.029, 4.027, 5.68], [-2.001, 7.986, 5.691], [-6.104, 9.987, 7.175], [1.911, 6.066, 7.232], [-9.879, 6.06, 7.229], [-2.065, 5.987, 7.284], [-5.858, 1.958, 7.255], [-2.112, 2.084, 7.304], [-6.0, 5.932, 7.325], [0.074, 2.489, 8.56], [-3.987, 9.697, 8.549], [-8.104, 10.316, 8.698], [-0.064, 6.275, 8.79], [-4.032, 5.721, 8.924], [-7.964, 5.671, 8.939], [-3.993, 1.96, 9.091], [0.07, 0.452, 9.587], [-8.143, 3.523, 9.915], [-3.915, 7.81, 9.946], [0.113, 4.323, 10.056], [-0.001, 7.985, 10.517], [-4.408, 3.855, 10.539], [-7.782, 9.617, 10.927], [-6.391, 11.457, 10.975], [-5.997, 8.302, 10.98], [2.053, 5.066, 11.317], [-7.502, 6.322, 11.227], [-2.156, 7.685, 11.626], [-0.918, 0.855, 11.681], [-6.562, 3.146, 11.698], [-1.426, 4.21, 11.819], [1.717, 7.157, 12.229], [-2.85, 2.077, 12.268], [-3.416, 5.164, 12.379], [-8.719, 4.062, 12.407], [-4.156, 8.796, 12.385], [-9.401, 7.247, 12.514], [-1.574, 9.474, 12.958], [-0.951, 6.215, 12.945], [-0.231, 2.626, 12.958], [-6.2, 5.019, 12.955], [-7.5, 11.589, 13.044], [-6.77, 8.023, 13.082], [1.103, 4.927, 13.756], [-4.756, 6.826, 13.825], [-4.262, 3.486, 13.844], [-5.579, 10.166, 13.883], [-10.206, 5.462, 13.918], [0.403, 8.304, 13.9], [2.845, 7.055, 14.729], [-7.731, 4.457, 14.774], [-3.204, 9.078, 14.793], [-8.508, 7.718, 14.812], [-1.754, 2.37, 14.817], [-2.43, 5.736, 14.81], [-0.499, 4.461, 15.582], [-7.22, 9.837, 15.614], [-5.862, 3.063, 15.598], [-1.218, 7.86, 15.634], [-6.517, 6.515, 15.619], [0.154, 1.03, 15.629], [-4.546, 10.569, 16.18], [-9.218, 5.754, 16.195], [1.465, 8.47, 16.158], [2.13, 5.165, 16.118], [-3.189, 3.784, 16.138], [-3.862, 7.128, 16.178], [-5.83, 8.421, 17.059], [-10.529, 3.682, 17.136], [0.145, 6.39, 17.06], [0.843, 3.01, 17.055], [-4.492, 1.707, 17.098], [-5.184, 5.028, 17.047], [-6.895, 2.911, 17.972], [-7.527, 6.252, 17.928], [-0.884, 0.861, 17.942], [-8.245, 9.557, 17.952], [-1.521, 4.202, 17.945], [-2.214, 7.551, 17.966], [-4.179, 8.817, 18.815], [-8.853, 4.193, 18.835], [1.83, 6.791, 18.794], [-9.512, 7.445, 18.817], [-2.837, 2.138, 18.82], [-3.504, 5.46, 18.784], [-6.852, 8.157, 19.429], [-7.53, 11.521, 19.426], [-0.837, 6.122, 19.406], [-0.152, 2.755, 19.399], [-1.499, 9.491, 19.396], [-6.182, 4.844, 19.404], [-5.56, 10.261, 20.249], [-10.222, 5.57, 20.328], [0.473, 8.225, 20.235], [1.129, 4.855, 20.246], [-4.23, 3.57, 20.253], [-4.892, 6.871, 20.24], [-3.142, 9.132, 21.13], [-7.86, 4.389, 21.133], [2.808, 7.057, 21.105], [-8.491, 7.719, 21.18], [-1.824, 2.324, 21.127], [-2.518, 5.664, 21.138], [-5.886, 3.233, 22.073], [-6.529, 6.358, 22.1], [0.154, 1.136, 22.114], [-7.244, 9.966, 22.044], [-0.533, 4.381, 22.036], [-1.201, 7.82, 21.977]]}}, {"contact_face": "(100)", "contact_strains_percent": [-1.3, -4.5], "area_angstrom2": 80.5, "formula": "Al20Ge32In20P46Rh40", "electron_barrier_eV": 1.09, "hole_barrier_eV": 1.14, "interface_energy_J_per_m2": 0.84, "k_mesh": [4, 4, 1], "largest_force_eV_per_angstrom": 0.179, "relaxation_settled": true, "thickest_mixed_layer_angstrom": 0.0, "contact_atoms": 72, "contact_atoms_over_3.6_angstrom_from_the_semiconductors": 42, "structure_from_the_learned_potential": {"lattice_angstrom": [[4.012, 8.024, 0.0], [-8.024, 4.012, 0.0], [-0.911, 0.455, 37.268]], "species": ["Rh", "Rh", "Rh", "Rh", "Rh", "Rh", "Rh", "Rh", "Ge", "Ge", "Ge", "Ge", "Ge", "Ge", "Ge", "Ge", "Rh", "Rh", "Rh", "Rh", "Rh", "Rh", "Rh", "Rh", "P", "P", "P", "P", "P", "P", "In", "In", "In", "In", "In", "P", "P", "P", "P", "P", "Al", "Al", "Al", "Al", "Al", "P", "P", "P", "P", "P", "In", "In", "In", "In", "In", "P", "P", "P", "P", "P", "Al", "Al", "Al", "Al", "Al", "P", "P", "P", "P", "P", "In", "In", "In", "In", "In", "P", "P", "P", "P", "P", "Al", "Al", "Al", "Al", "Al", "P", "P", "P", "P", "P", "In", "In", "In", "In", "In", "P", "P", "P", "P", "P", "Al", "Al", "Al", "Al", "Al", "P", "P", "P", "P", "Rh", "P", "Rh", "Rh", "Rh", "Rh", "Rh", "Rh", "Rh", "Ge", "Ge", "Ge", "Ge", "Ge", "Ge", "Ge", "Ge", "Rh", "Rh", "Rh", "Rh", "Rh", "Rh", "Rh", "Rh", "Ge", "Ge", "Ge", "Ge", "Ge", "Ge", "Ge", "Ge", "Rh", "Rh", "Rh", "Rh", "Rh", "Rh", "Rh", "Rh", "Ge", "Ge", "Ge", "Ge", "Ge", "Ge", "Ge", "Ge"], "cartesian_positions_angstrom": [[-2.599, 10.544, -15.915], [-3.626, 3.55, -15.82], [-0.62, 4.491, -15.813], [-3.226, 7.607, -15.804], [-1.338, 1.575, -15.813], [-0.211, 8.602, -15.795], [2.458, 5.438, -15.781], [-6.401, 6.617, -15.753], [-5.658, 4.519, -14.776], [3.416, 7.428, -14.743], [0.489, 6.397, -14.686], [-2.568, 5.402, -14.569], [-1.899, 9.104, -14.071], [-0.215, 2.904, -13.953], [-5.008, 7.771, -13.955], [-3.138, 2.03, -13.922], [-2.812, 11.146, -13.051], [-1.218, 0.872, -12.973], [-2.813, 7.222, -12.931], [-4.09, 4.045, -12.913], [0.077, 7.952, -12.857], [-0.614, 5.062, -12.792], [2.335, 5.982, -12.757], [-6.301, 5.995, -12.744], [-3.623, 9.234, -12.043], [1.22, 4.109, -11.891], [-2.242, 4.042, -11.556], [-5.715, 4.129, -11.338], [1.741, 7.821, -11.294], [-1.486, 7.918, -11.179], [-1.975, 2.04, -9.993], [-6.076, 6.294, -9.913], [-2.023, 5.862, -9.805], [2.005, 5.708, -9.796], [-1.95, 10.059, -9.79], [-0.026, 2.029, -8.339], [-4.066, 6.087, -8.313], [-4.0, 10.031, -8.289], [-3.919, 2.024, -8.277], [-0.009, 5.961, -8.244], [-0.005, 0.022, -7.023], [-4.028, 4.043, -7.016], [0.031, 8.022, -7.01], [-3.989, 8.044, -6.967], [-0.015, 3.989, -6.959], [-6.028, 4.011, -5.714], [2.012, 4.005, -5.688], [2.023, 8.025, -5.7], [-2.031, 4.018, -5.692], [-1.975, 8.023, -5.699], [-2.006, 10.03, -4.14], [-6.018, 6.018, -4.14], [2.006, 6.018, -4.14], [-2.006, 2.006, -4.14], [-2.006, 6.018, -4.14], [0.0, 10.03, -2.588], [-4.012, 6.018, -2.588], [-4.012, 10.03, -2.588], [0.0, 2.006, -2.588], [0.0, 6.018, -2.588], [-4.012, 4.012, -1.294], [-4.012, 8.024, -1.294], [0.0, 0.0, -1.294], [0.0, 4.012, -1.294], [0.0, 8.024, -1.294], [-6.018, 4.012, 0.0], [2.006, 4.012, 0.0], [2.006, 8.024, 0.0], [-2.006, 4.012, 0.0], [-2.006, 8.024, 0.0], [-2.006, 10.03, 1.552], [-6.018, 6.018, 1.552], [2.006, 6.018, 1.552], [-2.006, 2.006, 1.552], [-2.006, 6.018, 1.552], [0.0, 10.03, 3.104], [-4.012, 6.018, 3.104], [-4.012, 10.03, 3.104], [0.0, 2.006, 3.104], [0.0, 6.018, 3.104], [-4.012, 4.012, 4.398], [-4.012, 8.024, 4.398], [0.0, 0.0, 4.398], [0.0, 4.012, 4.398], [0.0, 8.024, 4.398], [-6.01, 3.926, 5.672], [2.01, 4.022, 5.678], [1.999, 8.059, 5.71], [-2.019, 4.028, 5.704], [-1.997, 8.012, 5.714], [-6.016, 5.962, 7.124], [1.996, 6.035, 7.232], [-1.981, 6.019, 7.291], [-2.109, 2.05, 7.292], [-1.96, 9.995, 7.314], [0.02, 2.022, 8.646], [-4.076, 5.966, 8.746], [-4.011, 9.955, 8.808], [0.033, 6.086, 8.837], [-4.029, 2.017, 9.016], [3.906, 8.026, 9.905], [0.312, 4.003, 9.952], [-4.145, 7.942, 10.087], [-4.128, 4.126, 10.267], [0.006, 7.997, 10.394], [-2.147, 7.148, 11.191], [-6.374, 4.708, 11.34], [2.138, 8.356, 11.422], [2.05, 4.377, 11.61], [-3.062, 2.309, 11.675], [-1.077, 3.448, 11.718], [-3.998, 11.739, 12.629], [1.018, 2.461, 12.65], [1.354, 6.521, 12.652], [-3.908, 7.564, 12.658], [-4.568, 4.608, 12.66], [-1.763, 5.509, 12.717], [-1.082, 8.414, 12.775], [-1.712, 10.624, 13.61], [-4.644, 9.649, 13.749], [0.239, 4.644, 13.819], [-2.774, 3.421, 13.822], [0.778, 8.119, 14.422], [-5.213, 6.166, 14.449], [-0.269, 1.175, 14.478], [-2.229, 7.108, 14.56], [-3.454, 11.02, 15.52], [-4.544, 3.974, 15.578], [1.55, 5.971, 15.578], [-1.576, 4.915, 15.597], [0.8, 3.082, 15.613], [-4.214, 8.087, 15.613], [-1.171, 9.082, 15.624], [-2.232, 1.991, 15.649], [-0.458, 6.875, 16.717], [-3.517, 5.893, 16.753], [2.553, 7.889, 16.733], [-6.507, 4.928, 16.721], [2.043, 4.39, 17.393], [-0.989, 3.375, 17.419], [-2.965, 9.433, 17.359], [-4.021, 2.411, 17.4], [1.324, 6.54, 18.511], [-1.703, 5.551, 18.507], [-3.696, 11.578, 18.48], [-4.742, 4.567, 18.527], [1.009, 2.465, 18.55], [-2.052, 1.442, 18.544], [-3.977, 7.489, 18.54], [-0.998, 8.459, 18.544], [0.271, 4.627, 19.674], [-2.753, 3.628, 19.671], [-4.718, 9.621, 19.655], [-1.705, 10.622, 19.657], [-5.243, 6.187, 20.335], [-0.256, 1.133, 20.276], [-2.199, 7.112, 20.333], [0.805, 8.08, 20.307]]}, "structure_relaxed_in_r2scan": {"lattice_angstrom": [[4.012, 8.024, 0.0], [-8.024, 4.012, 0.0], [-0.964, 0.442, 37.26]], "species": ["Rh", "Rh", "Rh", "Rh", "Rh", "Rh", "Rh", "Rh", "Ge", "Ge", "Ge", "Ge", "Ge", "Ge", "Ge", "Ge", "Rh", "Rh", "Rh", "Rh", "Rh", "Rh", "Rh", "Rh", "P", "P", "P", "P", "P", "P", "In", "In", "In", "In", "In", "P", "P", "P", "P", "P", "Al", "Al", "Al", "Al", "Al", "P", "P", "P", "P", "P", "In", "In", "In", "In", "In", "P", "P", "P", "P", "P", "Al", "Al", "Al", "Al", "Al", "P", "P", "P", "P", "P", "In", "In", "In", "In", "In", "P", "P", "P", "P", "P", "Al", "Al", "Al", "Al", "Al", "P", "P", "P", "P", "P", "In", "In", "In", "In", "In", "P", "P", "P", "P", "P", "Al", "Al", "Al", "Al", "Al", "P", "P", "P", "P", "Rh", "P", "Rh", "Rh", "Rh", "Rh", "Rh", "Rh", "Rh", "Ge", "Ge", "Ge", "Ge", "Ge", "Ge", "Ge", "Ge", "Rh", "Rh", "Rh", "Rh", "Rh", "Rh", "Rh", "Rh", "Ge", "Ge", "Ge", "Ge", "Ge", "Ge", "Ge", "Ge", "Rh", "Rh", "Rh", "Rh", "Rh", "Rh", "Rh", "Rh", "Ge", "Ge", "Ge", "Ge", "Ge", "Ge", "Ge", "Ge"], "cartesian_positions_angstrom": [[-2.568, 10.541, -15.956], [-3.585, 3.543, -15.836], [-0.491, 4.512, -15.81], [-3.147, 7.623, -15.826], [-1.278, 1.583, -15.804], [-0.114, 8.618, -15.78], [2.53, 5.421, -15.825], [-6.366, 6.619, -15.752], [-5.59, 4.51, -14.845], [3.463, 7.408, -14.728], [0.569, 6.41, -14.67], [-2.493, 5.431, -14.694], [-1.874, 9.081, -14.13], [-0.172, 2.897, -13.944], [-4.967, 7.791, -14.003], [-3.069, 2.045, -13.938], [-2.675, 11.183, -13.102], [-1.184, 0.874, -12.975], [-2.794, 7.186, -12.976], [-3.957, 4.091, -12.928], [0.09, 7.993, -12.821], [-0.579, 5.03, -12.794], [2.368, 5.997, -12.727], [-6.217, 5.982, -12.754], [-3.55, 9.28, -12.099], [1.278, 4.106, -11.889], [-2.2, 4.114, -11.468], [-5.607, 4.114, -11.364], [1.764, 7.858, -11.276], [-1.5, 7.867, -11.21], [-1.963, 2.064, -9.987], [-6.064, 6.298, -9.946], [-2.022, 5.896, -9.694], [1.992, 5.762, -9.815], [-1.96, 10.051, -9.809], [-0.006, 2.019, -8.347], [-4.1, 6.094, -8.289], [-4.005, 10.023, -8.3], [-3.932, 2.006, -8.303], [0.021, 5.953, -8.212], [-0.004, 0.015, -7.026], [-4.046, 4.022, -7.029], [0.035, 8.026, -7.001], [-4.002, 8.048, -6.957], [-0.015, 3.966, -6.95], [-6.031, 4.008, -5.707], [2.005, 4.008, -5.675], [2.027, 8.028, -5.695], [-2.045, 4.017, -5.697], [-1.98, 8.023, -5.699], [-2.006, 10.03, -4.14], [-6.018, 6.018, -4.14], [2.006, 6.018, -4.14], [-2.006, 2.006, -4.14], [-2.006, 6.018, -4.14], [0.0, 10.03, -2.588], [-4.012, 6.018, -2.588], [-4.012, 10.03, -2.588], [0.0, 2.006, -2.588], [0.0, 6.018, -2.588], [-4.012, 4.012, -1.294], [-4.012, 8.024, -1.294], [0.0, 0.0, -1.294], [0.0, 4.012, -1.294], [0.0, 8.024, -1.294], [-6.018, 4.012, 0.0], [2.006, 4.012, 0.0], [2.006, 8.024, 0.0], [-2.006, 4.012, 0.0], [-2.006, 8.024, 0.0], [-2.006, 10.03, 1.552], [-6.018, 6.018, 1.552], [2.006, 6.018, 1.552], [-2.006, 2.006, 1.552], [-2.006, 6.018, 1.552], [0.0, 10.03, 3.104], [-4.012, 6.018, 3.104], [-4.012, 10.03, 3.104], [0.0, 2.006, 3.104], [0.0, 6.018, 3.104], [-4.012, 4.012, 4.398], [-4.012, 8.024, 4.398], [0.0, 0.0, 4.398], [0.0, 4.012, 4.398], [0.0, 8.024, 4.398], [-6.011, 3.939, 5.67], [2.01, 4.008, 5.683], [2.0, 8.066, 5.708], [-2.021, 4.044, 5.695], [-1.999, 8.019, 5.716], [-6.009, 5.955, 7.153], [2.008, 6.032, 7.213], [-1.995, 6.023, 7.294], [-2.12, 2.07, 7.274], [-1.962, 10.005, 7.304], [-0.006, 2.06, 8.642], [-4.066, 5.943, 8.789], [-4.013, 9.967, 8.802], [0.046, 6.101, 8.825], [-4.035, 2.039, 8.997], [3.871, 8.046, 9.875], [0.358, 4.043, 9.953], [-4.132, 7.942, 10.082], [-4.109, 4.097, 10.336], [0.041, 8.022, 10.319], [-2.129, 7.122, 11.154], [-6.385, 4.906, 11.168], [2.155, 8.354, 11.468], [2.104, 4.392, 11.665], [-2.967, 2.389, 11.77], [-0.977, 3.467, 11.761], [-3.832, 11.773, 12.622], [1.046, 2.477, 12.692], [1.512, 6.528, 12.741], [-3.859, 7.572, 12.658], [-4.832, 4.459, 12.74], [-1.876, 5.434, 12.682], [-1.018, 8.314, 12.761], [-1.704, 10.466, 13.691], [-4.572, 9.656, 13.81], [0.219, 4.707, 13.83], [-2.844, 3.45, 13.924], [0.845, 8.112, 14.489], [-5.229, 6.184, 14.491], [-0.275, 1.202, 14.496], [-2.214, 7.072, 14.59], [-3.413, 11.006, 15.539], [-4.571, 3.972, 15.61], [1.585, 5.967, 15.593], [-1.585, 4.886, 15.59], [0.788, 3.108, 15.631], [-4.176, 8.078, 15.642], [-1.138, 9.049, 15.63], [-2.227, 1.987, 15.706], [-0.437, 6.839, 16.708], [-3.515, 5.877, 16.756], [2.578, 7.885, 16.737], [-6.519, 4.964, 16.71], [2.065, 4.37, 17.404], [-0.988, 3.375, 17.439], [-2.934, 9.412, 17.381], [-4.011, 2.411, 17.427], [1.348, 6.533, 18.485], [-1.688, 5.554, 18.499], [-3.666, 11.585, 18.454], [-4.762, 4.562, 18.52], [0.997, 2.466, 18.56], [-2.047, 1.439, 18.569], [-3.949, 7.475, 18.551], [-0.956, 8.445, 18.554], [0.295, 4.621, 19.642], [-2.743, 3.645, 19.67], [-4.703, 9.613, 19.608], [-1.698, 10.608, 19.65], [-5.245, 6.192, 20.336], [-0.258, 1.115, 20.28], [-2.164, 7.107, 20.345], [0.833, 8.055, 20.314]]}}], "notes_on_the_results": {"notes": ["in cells 1, 2, 3 and 4 the two interfaces together are rich in the semiconductor's anions, as the search could choose among a face's endings and add atoms; a real contact with fewer to draw on could have another barrier", "in 1 of its 4 cells the two crystals have mixed, so the interface isn't abrupt: the barrier there is that of the mixed layer found, and not of the contact's own crystal and face, and the interface energy includes the heat of that reaction, as far as this thin cell and short search let it go", "the search could add or remove atoms at the chemical potentials given, as if from a reservoir, and the interface energy includes what that gained; had the two crystals been their only source, with pure elements left over or the alloy's proportions shifted, the same cells would give 1.49 J/m², or less if those elements reacted in turn", "the learned potential has this contact's own cell up to 4% from r²SCAN's, so its choice of cells, and the strain energy that the interface energy rests on, are less sure", "along (001) this ordered alloy is a stack of pure planes, and the search tried only three of each face's four endings, so which parent compound's layer meets the contact, and a surplus of up to a plane, may come from that limit or from only a slight preference"]}, "run_times": ["structure search with the learned potential PET-MAD, 5 runs (154 to 228 atoms): 577 to 1,509 s each on 16 vCPUs (AMD EPYC, Intel Xeon).", "r²SCAN relaxation in our DFT code, 3 runs (158 to 194 atoms): 350 to 669 s each on 16 vCPUs (AMD EPYC, Intel Xeon).", "r²SCAN single point in our DFT code (194 atoms): 668 s on 60 vCPUs (AMD EPYC).", "r²SCAN single point in our DFT code, 2 runs (193 to 228 atoms): 143 to 275 s each on 60 vCPUs (AMD EPYC, Intel Xeon).", "r²SCAN relaxation in our DFT code (228 atoms): 253 s on 60 vCPUs (AMD EPYC).", "r²SCAN single point in our DFT code (158 atoms): 262 s on 16 vCPUs (AMD EPYC)."]}